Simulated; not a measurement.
{"formula": "KMn(SO4)2", "space_group": "C2/m", "property": "band gap", "method": {"name": "HSE06, without phonons or spin–orbit coupling", "program": "dft", "known_error": "In our tests on 44 magnetic insulators of 3d metals, HSE06 missed the measured gap, mostly an edge of absorption, by 0.7 eV on average, and was usually too wide."}, "notes": ["Whether the gap is direct is judged in the zone of the magnetic cell, which is twice as large as the crystal's primitive cell and folds its bands.", "Excitations within a partly filled d shell can absorb light far below this gap.", "The remaining notes are on the crystal's structure and ground state.", "r²SCAN+U can choose the wrong magnetic order, or give one to a crystal that really has none."], "structure": {"cell": {"a": 8.441, "b": 5.09, "c": 7.818, "beta": 92.22}, "sites": [["K", "2a", 0, 0, 0], ["Mn", "2c", 0, 0, 0.5], ["S", "4i", 0.3716, 0, 0.6982], ["O", "4i", 0.2492, 0, 0.5628], ["O", "4i", 0.3168, 0, 0.8714], ["O", "8j", 0.023, 0.2623, 0.3209]], "relaxed_in": "r²SCAN+U (U = 1.7 eV on Mn)", "starting_structure": "a calculated one, made by putting other elements into a structure from the Materials Project or the Crystallography Open Database and relaxing it with the learned potential PET-OMat"}, "values": {"band_gap_eV": 3.0, "gap_type": "indirect", "least_direct_gap_eV": 3.04, "sizes_of_the_largest_moments_within_atomic_spheres_μB": {"Mn": 3.42}}, "ground_state": {"method": "r²SCAN+U", "program": "dft", "energy_above_hull_meV_per_atom": 0, "band_gap_eV": 1.49, "magnetic_order": "antiferromagnetic"}, "run_times": {"this_property": ["HSE06 single point with band energies (24 atoms, 30 k-points, bands at 8 k-points, spin-polarised): 74 s on 16 vCPUs (Intel Xeon)."]}}